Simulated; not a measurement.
{"formula": "ZrSnF6", "space_group": "P2/c", "property": "Seebeck coefficient against doping and temperature", "of": {"carriers": "holes"}, "method": {"name": "Boltzmann equation at a constant relaxation time, on r²SCAN's bands with spin–orbit coupling and without rVV10", "program": "The DFT code and BoltzTraP2 26.3.1"}, "notes": ["BoltzTraP2 interpolated the bands from 143 k-points that symmetry leaves distinct, and misses further points near the edges by about 1 meV.", "Each mass is that of one parabolic band with as many holes and the same conductivity or Seebeck coefficient.", "The values without an axis are for grains of all orientations side by side. In so low a symmetry the axes are the conductivity's principal ones, which are found anew at each doping and temperature.", "While one sign of carrier conducts, the coefficient depends on how the relaxation time changes with energy, and not on its length. The second set of values has scattering in proportion to the density of states, which in doped crystals missed measurements by more, nearly always falling short, and sometimes had the wrong sign.", "Doping only moves the Fermi level in the static crystal's bands, which is crude at 10²¹ per cm³. Phonon drag and polarons are left out, and whether the crystal can be so doped or so heated isn't calculated.", "The remaining notes are on the crystal's structure and ground state.", "The gap of a halide in r²SCAN+rVV10 is typically 25 to 35% too narrow, by our tests."], "caution": "Some of these results are doubtful; see the notes after them.", "values": {"net_doping_per_cm3": [1e+18, 1e+19, 1e+20, 1e+21], "seebeck_coefficient_microvolt_per_K": {"300 K": [560, 364, 183, 83], "600 K": [686, 489, 297, 138], "900 K": [752, 553, 357, 175]}, "seebeck_coefficient_with_scattering_by_density_of_states_microvolt_per_K": {"300 K": [492, 295, 115, -9], "600 K": [592, 394, 201, 42], "900 K": [660, 462, 266, 91]}, "seebeck_coefficient_by_axis_microvolt_per_K": {"best conducting": {"300 K": [559, 362, 180, 72], "600 K": [678, 481, 289, 131], "900 K": [747, 549, 353, 173]}, "second": {"300 K": [565, 368, 189, 96], "600 K": [697, 499, 308, 144], "900 K": [756, 558, 361, 173]}, "third": {"300 K": [558, 362, 182, 91], "600 K": [691, 494, 302, 144], "900 K": [757, 559, 363, 179]}}, "conductivity_over_relaxation_time_1e18_per_ohm_m_s": {"300 K": [0.017, 0.17, 1.6, 11], "600 K": [0.012, 0.12, 1.2, 9.0], "900 K": [0.0089, 0.088, 0.87, 7.3]}, "conductivity_over_relaxation_time_by_axis_1e18_per_ohm_m_s": {"best conducting": {"300 K": [0.027, 0.27, 2.5, 16], "600 K": [0.019, 0.19, 1.8, 13], "900 K": [0.013, 0.13, 1.3, 11]}, "second": {"300 K": [0.013, 0.13, 1.3, 9.7], "600 K": [0.01, 0.1, 0.98, 8.1], "900 K": [0.0077, 0.077, 0.75, 6.5]}, "third": {"300 K": [0.011, 0.1, 0.98, 7.1], "600 K": [0.0077, 0.076, 0.74, 5.9], "900 K": [0.0057, 0.057, 0.56, 4.8]}}, "fermi_level_below_the_valence_band_top_eV": {"300 K": [-0.1, -0.04, 0.03, 0.15], "600 K": [-0.28, -0.16, -0.04, 0.12], "900 K": [-0.49, -0.31, -0.13, 0.07]}, "conductivity_mass_in_electron_masses": {"300 K": [1.7, 1.7, 1.8, 2.6], "600 K": [2.3, 2.3, 2.4, 3.1], "900 K": [3.2, 3.2, 3.3, 3.9]}, "seebeck_mass_in_electron_masses": {"300 K": [1.7, 1.7, 1.8, 2.9], "600 K": [2.2, 2.2, 2.3, 2.7], "900 K": [2.5, 2.5, 2.5, 2.6]}, "highest_power_factor_over_relaxation_time_1e10_W_per_m_K2_s": {"300 K": 7.6, "600 K": 17, "900 K": 22}, "doping_at_that_power_factor_per_cm3": {"300 K": 1e+21, "600 K": 8e+20, "900 K": 1e+21}, "seebeck_coefficient_at_that_power_factor_microvolt_per_K": {"300 K": 83, "600 K": 149, "900 K": 175}, "with_a_coefficient_of_at_least_100_microvolt_per_K": {"highest_power_factor_over_relaxation_time_1e10_W_per_m_K2_s": {"300 K": 6.9}, "doping_at_that_power_factor_per_cm3": {"300 K": 5e+20}, "seebeck_coefficient_at_that_power_factor_microvolt_per_K": {"300 K": 101}}, "gap_of_these_bands_eV": 4.24}, "structure": {"cell": {"a": 6.614, "b": 5.128, "c": 7.319, "beta": 120.01}, "sites": [["Zr", "2e", 0, 0.02, 0.25], ["Sn", "2f", 0.5, 0.5294, 0.25], ["F", "4g", 0.1074, 0.1955, 0.0262], ["F", "4g", 0.2351, 0.3075, 0.4157], ["F", "4g", 0.3083, 0.1689, 0.8099]], "relaxed_in": "r²SCAN+rVV10", "starting_structure": "a measured one from the Crystallography Open Database"}, "ground_state": {"method": "r²SCAN+rVV10", "program": "dft", "energy_above_hull_meV_per_atom": 0, "magnetic_order": "none"}, "notes_on_the_results": {"notes": ["The bands have a gap of 4.24 eV, against a gap of 4.27 eV without spin–orbit coupling.", "Within 0.3 eV of their top, the valence bands have maxima at the zone-boundary point k = (0.5, 0.5, 0) (one valley) and at Γ (one valley, 0.13 eV lower). Here k is in the reciprocal axes of the conventional cell. Valleys with a barrier of under 15 meV between them count as one.", "The highest power factor is sought among the dopings of 10¹⁷ to 10²¹ per cm³ that give the coefficient the carriers' own sign, and leave the Fermi level within 0.5 eV of the gap. At 300 and 900 K it is still rising at one of those limits. At 300 K its coefficient is under 100 μV/K in size, so the carriers' own conduction of heat would leave a poor thermoelectric.", "The remaining notes are on the crystal's structure and ground state.", "Only estimates put some other structures of this formula higher, so one may still be lower. They rest partly on a stored DFT result in the DFT code's r²SCAN, shifted by a fit to the scale of the DFT code's r²SCAN+rVV10, and partly on a structure that a learned potential relaxed, and DFT didn't."], "on_the_method": {"known_error": "In our only tests with gaps over 1 eV in r²SCAN, on three oxides and TiCoSb, whose gaps reach 2.2 eV, it fell short of all 14 measured coefficients, typically by a third."}}, "run_times": {"this_property": ["r²SCAN single point (16 atoms, 48 k-points): 8 s on 4 vCPUs (AMD EPYC).", "r²SCAN single point (16 atoms, 180 k-points): 6 s on 16 vCPUs (AMD EPYC).", "r²SCAN single point with band energies (16 atoms, 48 k-points, bands at 103 k-points): 12 s on 16 vCPUs (Intel Xeon).", "r²SCAN single point with band energies, 2 runs (16 atoms, 48 k-points): 11 s (bands at 18 k-points) and 12 s (bands at 33 k-points) on 4 vCPUs (AMD EPYC).", "r²SCAN+SOC single point with band energies, 2 runs (16 atoms, 48 k-points): 19 s (bands at 56 k-points) and 33 s (bands at 119 k-points) on 16 vCPUs (AMD EPYC).", "BoltzTraP2, band interpolation and Boltzmann transport (16 atoms, 7 bands, 143 irreducible k-points): 4 s on 4 vCPUs (AMD EPYC).", "BoltzTraP2, band interpolation and search for valleys (16 atoms, 7 bands, 143 irreducible k-points): 2 s on 4 vCPUs (AMD EPYC).", "Together these used 21 vCPU-minutes."]}}